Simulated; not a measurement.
{"series": "Exchange of Cp in MCp(chd) with H2, in the gas", "what_changes": "the central atom, M", "about": "These values are gathered from the members' own records, and the series may have further members that aren't given here. A pair of members is compared in the methods that have both. The methods disagree on it if two put it in opposite orders, each by more than any stated margin, and it's otherwise too close to tell if one is within that margin. Signs are counted likewise. A percentage is null where the mean size is within the margin. Agreement between methods doesn't show that they're right.", "quantities": [{"quantity": "the reaction's enthalpy at 298 K, in kJ/mol", "methods_and_checks": ["Single points, in Gaussian bases, on PBE0-D3(BJ) structures, with shared vibrational and spin–orbit terms. CCSD(T) is in a triple-zeta basis, with MP2's correction to quadruple zeta. A member may never have been made. The check that follows covers only the members that are marked as within it. On 30 measured exchange enthalpies (nearly all the mean, per ligand, of replacing all of a centre's halides, methyls or hydrides with HF or water), ωB97M-V is off by a mean of 5 kJ/mol (11%), and passes the marks that were set beforehand."], "members": [{"member": "CoCp(chd)", "note": "ωB97M-V's reaction energy is 88 kJ/mol below CCSD(T)'s 268 (both electronic), so the main value is unsure. CCSD(T) is unsure for CoCp(chd), whose T1 diagnostic is 0.042. Its own record has more doubts.", "ωB97M-V": 183.2, "PBE0-D3(BJ)": 182.3, "r²SCAN-D4": 237.8, "ωB97M(2)": 395.6, "CCSD(T)": 271.7}, {"member": "RhCp(chd)", "ωB97M-V": 232.3, "PBE0-D3(BJ)": 235.0, "r²SCAN-D4": 239.4, "ωB97M(2)": 270.9, "CCSD(T)": 253.8}, {"member": "IrCp(chd)", "ωB97M-V": 250.7, "PBE0-D3(BJ)": 244.0, "r²SCAN-D4": 235.4, "ωB97M(2)": 274.4, "CCSD(T)": 248.3}], "agreement": {"margin": 4.0, "all methods": {"on_each_member's_sign": {"agree": 3, "disagree": 0}, "on_each_pair's_order": {"agree": 0, "disagree": 3}}, "PBE0-D3(BJ) against ωB97M-V": {"on_each_member's_sign": {"agree": 3, "disagree": 0}, "on_each_pair's_order": {"agree": 3, "disagree": 0}, "mean_difference": -1.63, "mean_absolute_difference_as_percent_of_the_mean_size": 1.5, "mean_absolute_difference_in_changes_between_members_as_percent_of_their_mean_size": 13.9}, "r²SCAN-D4 against ωB97M-V": {"on_each_member's_sign": {"agree": 3, "disagree": 0}, "on_each_pair's_order": {"agree": 0, "disagree": 0, "too_close_to_tell": 3}, "mean_difference": 15.5, "mean_absolute_difference_as_percent_of_the_mean_size": 11.6, "mean_absolute_difference_in_changes_between_members_as_percent_of_their_mean_size": 103.6}, "ωB97M(2) against ωB97M-V": {"on_each_member's_sign": {"agree": 3, "disagree": 0}, "on_each_pair's_order": {"agree": 0, "disagree": 2, "too_close_to_tell": 1}, "mean_difference": 91.6, "mean_absolute_difference_as_percent_of_the_mean_size": 41.2, "mean_absolute_difference_in_changes_between_members_as_percent_of_their_mean_size": 279.6}, "CCSD(T) against ωB97M-V": {"on_each_member's_sign": {"agree": 3, "disagree": 0}, "on_each_pair's_order": {"agree": 0, "disagree": 3}, "mean_difference": 35.9, "mean_absolute_difference_as_percent_of_the_mean_size": 16.9, "mean_absolute_difference_in_changes_between_members_as_percent_of_their_mean_size": 134.7}}}, {"quantity": "the saddle point's enthalpy over the separate reactants at 298 K, in kJ/mol", "methods_and_checks": ["Single points, in Gaussian bases, on PBE0-D3(BJ) structures, with shared vibrational and spin–orbit terms. CCSD(T) is in a triple-zeta basis, with MP2's correction to quadruple zeta. A member may never have been made. The check that follows covers only the members that are marked as within it. A check on 9 measured activation energies (of β-hydride elimination from alkyls of B, Al and Ga, and of the decay of SiH4, Si2H6 and GeH4) missed its marks, as only 5 gave a saddle in PBE0. With ωB97M-V added for such saddles, 9 of the same cases give one, and ωB97M-V is off by a mean of 10 kJ/mol (6.3%), and most on Si2H6, whose saddle lies under its products. Its changes between like molecules are 83% off, and too few are clear for a verdict. Any complex of the two reactants isn't calculated here. Where a Lewis acid meets a base such as NH3 or H2O, the barrier from their complex can be higher by 100 kJ/mol or more."], "members": [{"member": "CoCp(chd)", "note": "The saddle is a singlet, and leads to products of that spin or to their complex. Reaching the triplet product needs a change of spin, and a saddle in that spin may lie lower. Oxidative addition followed by reductive elimination, a common path on a centre with d electrons to spare, wasn't searched. ωB97M-V's reaction energy is 88 kJ/mol below CCSD(T)'s 268 (both electronic), so the main value is unsure. CCSD(T) is unsure for CoCp(chd), whose T1 diagnostic is 0.042. CCSD(T) is unsure for the saddle, whose T1 diagnostic is 0.042. Its own record has more doubts.", "ωB97M-V": 209.2, "PBE0-D3(BJ)": 192.1, "r²SCAN-D4": 184.1, "ωB97M(2)": 200.7, "CCSD(T)": 206.4}, {"member": "RhCp(chd)", "note": "In enthalpy the saddle lies below the separate products, so parting those takes more than this barrier. Oxidative addition followed by reductive elimination, a common path on a centre with d electrons to spare, wasn't searched.", "ωB97M-V": 176.8, "PBE0-D3(BJ)": 156.2, "r²SCAN-D4": 148.0, "ωB97M(2)": 187.3, "CCSD(T)": 179.1}, {"member": "IrCp(chd)", "note": "In enthalpy the saddle lies below the separate products, so parting those takes more than this barrier. Oxidative addition followed by reductive elimination, a common path on a centre with d electrons to spare, wasn't searched.", "ωB97M-V": 159.9, "PBE0-D3(BJ)": 141.2, "r²SCAN-D4": 125.5, "ωB97M(2)": 162.1, "CCSD(T)": 154.3}], "agreement": {"margin": 4.0, "all methods": {"on_each_member's_sign": {"agree": 3, "disagree": 0}, "on_each_pair's_order": {"agree": 3, "disagree": 0}}, "PBE0-D3(BJ) against ωB97M-V": {"on_each_member's_sign": {"agree": 3, "disagree": 0}, "on_each_pair's_order": {"agree": 3, "disagree": 0}, "mean_difference": -18.8, "mean_absolute_difference_as_percent_of_the_mean_size": 10.3, "mean_absolute_difference_in_changes_between_members_as_percent_of_their_mean_size": 7.1}, "r²SCAN-D4 against ωB97M-V": {"on_each_member's_sign": {"agree": 3, "disagree": 0}, "on_each_pair's_order": {"agree": 3, "disagree": 0}, "mean_difference": -29.4, "mean_absolute_difference_as_percent_of_the_mean_size": 16.2, "mean_absolute_difference_in_changes_between_members_as_percent_of_their_mean_size": 18.9}, "ωB97M(2) against ωB97M-V": {"on_each_member's_sign": {"agree": 3, "disagree": 0}, "on_each_pair's_order": {"agree": 3, "disagree": 0}, "mean_difference": 1.4, "mean_absolute_difference_as_percent_of_the_mean_size": 3.9, "mean_absolute_difference_in_changes_between_members_as_percent_of_their_mean_size": 38.5}, "CCSD(T) against ωB97M-V": {"on_each_member's_sign": {"agree": 3, "disagree": 0}, "on_each_pair's_order": {"agree": 3, "disagree": 0}, "mean_difference": -2.03, "mean_absolute_difference_as_percent_of_the_mean_size": 2.0, "mean_absolute_difference_in_changes_between_members_as_percent_of_their_mean_size": 16.0}}}]}